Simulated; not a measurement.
{"formula": "Ti8AlC4", "space_group": "I4/m", "property": "dilute substitutional solute", "of": {"solute": "Si"}, "method": {"name": "r²SCAN supercell, relaxed in a fixed cell and corrected for its strain", "program": "dft", "known_error": "In pure non-magnetic metals, plain r²SCAN missed 22 measured heats of solution by 0.13 eV on average and up to 0.5, 32 changes of volume by 0.6 Å³ and up to 3.8, with transition metals' the worst, and 18 bindings with a vacancy by 0.07 eV and up to 0.2, and all three heats at saturation were 0.3 to 0.7 eV too high; no compound was checked."}, "notes": ["One atom of Si took the place of one of Al or C or Ti in a supercell of 65 atoms that repeats every 10.6 Å, and the atoms were relaxed in the fixed cell. Each of four unlike sites was calculated.", "An element's sites are numbered in the order in which the structure lists them."], "values": {"replaces": "Al", "heat_of_solution_from_its_element_eV": -0.94, "chemical_potential_of_the_replaced_atom_for_that_heat_from_its_element_eV": -0.95, "heat_of_solution_at_saturation_eV": 1.07, "change_of_volume_Å3_per_solute_atom": -3.7}, "structure": {"cell": {"a": 10.59, "c": 3.114}, "sites": [["Ti", "8h", 0.0417, 0.3416, 0], ["Ti", "8h", 0.3113, 0.3517, 0], ["Al", "2a", 0, 0, 0], ["C", "8h", 0.1548, 0.6764, 0]], "relaxed_in": "r²SCAN", "starting_structure": "a calculated one from the Alexandria database"}, "ground_state": {"method": "r²SCAN", "program": "dft", "energy_above_hull_meV_per_atom": 34, "magnetic_order": "none"}, "notes_on_the_results": {"notes": ["Its heat of solution on Al is −0.94 eV, counted from Si (space group Fd-3m), so dissolving it gives off heat. By these energies the host lies above a mixture of other phases, and so can't grow in equilibrium. The conditions that those would set stand in for its growth, with a chemical potential, counted from the element at 0 K, of −0.95 eV for Al. The heat would be 1.05 eV on C, 1.82 eV on Ti1 and 2.68 eV on Ti2. At saturation the heat on Al is 1.07 eV, with chemical potentials, counted from the elements at 0 K, of −2.01 eV for Si and −0.95 eV for Al, in equilibrium with solid Ti₃Al from the Materials Project, solid Ti₃C₂ from Alexandria, solid Ti₃AlC from the Materials Project and solid Ti₅Si₃ from the Materials Project. That heat depends on how stable solid Ti₃C₂ really is, for which only a predicted structure was used. The higher the heat at saturation, the less dissolves. The host lies 34 meV per atom above its competing phases of other formulas, and is taken as level with them for the chemical potentials, which is a convention: setting them by the host and some of those phases could move a heat by many times that much.", "With the Si on Al, relaxing moves the nearest atoms: 8 Ti by 0.02 Å inwards; 2 Al by 0.05 Å outwards. The Si stays on the site, and as nearest neighbours has 8 Ti at 2.96 Å and 2 Al at 3.17 Å. By the cell's stress and the host's bulk modulus, each atom of Si would shrink the crystal by 3.7 Å³, or 28% of a mean atom's volume. This state has no moments, and no run started with one on the solute.", "On C the Si would change the volume by +11.6 Å³, and has 6 Ti at 2.32 to 2.38 Å. On Ti1 it would change the volume by −6.0 Å³, and has 3 C at 1.96 Å. On Ti2 it would change the volume by −2.8 Å³, and has 3 C at 1.93 to 1.95 Å.", "No site between the atoms was calculated. Each cell was relaxed again after the Si had been pushed 0.3 Å off its place, so that no symmetry could hold it. That gained no more than 0.02 eV. A lower form may still have been missed. Zero-point motion and the entropy of vibrations are left out."]}, "run_times": {"this_property": ["Choice of a supercell: 2 s on 16 vCPUs (AMD EPYC).", "r²SCAN single point, 11 runs: from 23 s (65 atoms, 16 k-points, spin-polarised) to 5.7 min (65 atoms, 200 k-points) on 16 vCPUs, summing to 17 min.", "r²SCAN relaxation in a fixed cell, 12 runs (65 atoms, 16 k-points): from 22 s (4 steps) to 1.7 min (6 steps) on 16 vCPUs, summing to 9.5 min.", "Together these used 6.9 vCPU-hours.", "Its runs, timed or not, include those on the perfect crystal, but not any shared ones behind its elements' energies and its competing phases."]}}